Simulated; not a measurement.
{"formula": "RbHfSe3", "space_group": "C2/m", "property": "refractive index and optical absorption", "method": {"name": "r²SCAN+rVV10 by independent particles, moved to HSE06's gap, without excitons, local fields, phonons or spin–orbit coupling", "program": "dft", "known_error": "In our tests on 54 crystals with direct gaps over 1.2 eV, it missed the refractive index measured below the gap by 3% on average, while Abbe numbers were about a quarter too high, and absorption near the edge was often only half the measured."}, "notes": ["Coordinates of k are in the reciprocal axes of the conventional cell."], "caution": "Some of these results are doubtful; see the notes after them.", "values": {"refractive_index_at_long_wavelengths": 2.61, "electronic_permittivity": 6.81, "refractive_index_at_589_nm": 2.56, "refractive_index_at_589_nm_by_polarisation": {"at 48° from c": 2.21, "at 19° from a": 2.59, "along b": 2.89}, "birefringence_at_long_wavelengths": 0.413, "birefringence_at_589_nm": 0.68, "abbe_number": null, "onset_of_direct_absorption_at_1_per_μm_eV": 1.2, "onset_above_band_gap_eV": 0.42, "onset_of_direct_absorption_at_10_per_μm_eV": 1.97, "direct_absorption_at_589_nm_per_μm": 6.6, "efficiency_of_an_ideal_solar_cell_0.5_μm_thick_by_direct_absorption_percent": 15.5}, "structure": {"cell": {"a": 17.386, "b": 3.876, "c": 10.066, "beta": 118.87}, "sites": [["Rb", "4i", 0.1042, 0, 0.2707], ["Hf", "4i", 0.3151, 0, 0.1947], ["Se", "4i", 0.1482, 0, 0.9608], ["Se", "4i", 0.2168, 0, 0.6631], ["Se", "4i", 0.4863, 0, 0.3743]], "relaxed_in": "r²SCAN+rVV10", "starting_structure": "a calculated one from the Alexandria database"}, "ground_state": {"method": "r²SCAN+rVV10", "program": "dft", "energy_above_hull_meV_per_atom": 65, "magnetic_order": "none"}, "notes_on_the_results": {"notes": ["Every transition is moved up by 0.45 eV, which makes the least direct gap 0.85 eV, as in HSE06. The band gap in HSE06 is 0.78 eV, and without phonons nothing is absorbed between the two.", "The transition across r²SCAN+rVV10's least direct gap, at the zone-boundary point k = (0, 0, 0.5), is forbidden or nearly so: its Kane energy 2|p|²/m is under 0.01 eV. The first transition at that point whose mean Kane energy is 1 eV or more lies 1.40 eV higher.", "Direct absorption that is under 1 per μm, but can still matter in a thick piece, begins at the least direct gap of 0.85 eV.", "Some polarisation reaches 1 per μm at 1.13 eV, and at 2.32 eV all of them do, a spread of 1.19 eV. The first polarisation lies along b and the last at 27° from c, 90° apart. In between, the strongest absorption falls back to 1.0 per μm, at 1.61 eV.", "Up to 8 eV, the mean ε₂, smoothed by 0.1 eV, has peaks of 0.48 at 1.3 eV, 2.7 at 2.0 eV, 6.3 at 3.2 eV and 6.6 at 6.6 eV.", "Light of 589 nm lies above the direct gap, so the index there is the real part of a complex one, which we haven't tested and which can change fast with the wavelength. The mean index rises by 0.0672 from 656 to 486 nm, for an Abbe number of 23.5, which doesn't count, since the crystal absorbs at or near those wavelengths.", "Sunlight (AM1.5G) offers 55.5 mA/cm² above the band gap of 0.78 eV, of which a film 500 nm thick on a mirror, with no reflection at its front, absorbs 34.3 by direct transitions. With only the radiative loss of a perfect absorber with that gap, a film's efficiency would be 15.5%. That is as uncertain as the absorption near the edge.", "The shift exceeds the gap that it corrects, so the strength of the absorption near the edge is uncertain.", "The onsets share the error of HSE06's gap. In our tests on 27 semiconductors to which it gave under 1 eV, HSE06 missed the measured gap by 0.2 eV on average.", "The remaining notes are on the crystal's structure and ground state.", "In r²SCAN+rVV10, a gap as narrow as this crystal's is often half the real one, or less."]}, "run_times": {"this_property": ["HSE06 single point with band energies, 4 runs (10 atoms, 60 k-points): from 40 s (bands at 10 k-points) to 64 s (bands at 4 k-points) on 16 vCPUs (Intel Xeon), summing to 3.6 min.", "r²SCAN+rVV10 single point with independent-particle optics (10 atoms, 120 k-points, 146 bands, k·p interpolation between the k-points): 3.3 min on 4 vCPUs (Intel Xeon).", "r²SCAN+rVV10 single point with independent-particle optics (10 atoms, 120 k-points, 1 k-point for the optics, 24 empty bands): 1.8 min on 4 vCPUs (Intel Xeon).", "Together these used 78 vCPU-minutes."]}}